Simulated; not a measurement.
{"formula": "LaZnSbO", "space_group": "P4/nmm", "property": "point defect", "of": {"defect": "O vacancy"}, "method": {"name": "r²SCAN supercell at one k-point, searched from several starting structures in PBEsol, corrected for its size, and set against HSE06's band edges", "program": "VASP 6.6.1, with our DFT code for the band edges and the permittivity, and pydefect 0.10.1 for the correction", "known_error": "Seven anion vacancies' levels were 0.6 eV from measured ones on average; formation energies were 0.5 eV off for Schottky and Frenkel pairs, nearly all in halides, and a like calculation of neutral oxygen vacancies was 0.8 eV off."}, "notes": ["Charges from +2 to 0 were calculated, in a supercell of 48 atoms whose images lie 9.5 Å apart. There, at one mean-value k-point, away from Γ, VASP relaxed five defect structures with PBEsol, and then, with r²SCAN, the best at each charge that the defect held. A relaxation stops, often at its first step in the second functional, once it is predicted to gain under 4 meV more in the first or 8 meV in the second, and that gain is counted. One that runs out of steps may have up to 50 meV left. The size correction (after Kumagai and Oba) uses a static permittivity of 24 to 26 by axis, from our DFT code's perturbation theory with r²SCAN. That functional gives this crystal a direct gap of only 0.20 eV, so the permittivity is a rough one, from a coarse k-mesh that avoids the points of high symmetry.", "O₂ is taken as no richer than at 1000 K and 1 bar, and all else is at 0 K.", "The remaining notes are on the crystal's structure and ground state.", "With spin–orbit coupling a gap in r²SCAN is usually too narrow, so it needn't be nearer the real one than the gap without."], "caution": "Some of these results are doubtful; see the notes after them.", "values": {"host_band_gap_eV": 0.58, "stable_charges": [1, 0], "further_charges_may_be_stable": true, "transition_levels": [{"charges": "+1/0", "above_valence_band_eV": null, "below_conduction_band_eV": null}], "formation_energy_with_fermi_level_at_valence_band_top_eV": {"+2": 1.49, "+1": 1.01, "0": null}, "formation_energy_with_fermi_level_in_mid_gap_eV": 1.3, "growth_for_these_energies": {"favours_the_defect": "most", "chemical_potentials_from_elements_at_0_K_eV": {"O": -4.67}, "in_equilibrium_with": ["solid LaSb from the Materials Project", "solid LaZn₁₃ from the Materials Project", "solid La₂ZnSb₄ from the Materials Project"]}, "opposite_growth": {"chemical_potentials_from_elements_at_0_K_eV": {"O": -3.21}, "in_equilibrium_with": ["solid ZnSb₂ (structure by analogy)", "solid La₂O₃ from the Materials Project", "solid ZnO from the Materials Project"], "adds_to_formation_energy_eV": 1.46}, "unpaired_electrons": {"+1": 1}}, "structure": {"origin_choice": 2, "cell": {"a": 4.228, "c": 9.602}, "sites": [["La", "2c", 0.25, 0.25, 0.3796], ["Zn", "2a", 0.75, 0.25, 0], ["Sb", "2c", 0.25, 0.25, 0.8226], ["O", "2b", 0.75, 0.25, 0.5]], "relaxed_in": "r²SCAN", "starting_structure": "a calculated one from the Materials Project"}, "ground_state": {"method": "r²SCAN", "program": "our DFT code", "energy_above_hull_meV_per_atom": 0, "magnetic_order": "none"}, "notes_on_the_results": {"notes": ["Aligned by the mean electrostatic potential, HSE06's valence-band top lies 0.17 eV below r²SCAN's, and its conduction-band bottom 0.23 eV above r²SCAN's, whose gap is 0.19 eV with the supercell's settings. Spin–orbit coupling is left out, and may narrow that gap by up to a few tenths of an eV. Unless it is said below, a deep level stays put while those edges move, so its depth changes by that edge's shift.", "The level (+1/0) isn't given: a further electron may well be held like the one before it, but this method can't show how deeply. It isn't known whether the defect can turn negative.", "At a charge of +1, with one unpaired electron and 83% of the atoms' spin on four La, its 4 nearest La (at first 2.41 Å away) move about 0.15 Å outwards.", "These further numbers aren't settled. By r²SCAN's own states, at +2, +1 and 0, (+1/0) lies 0.20 eV inside the conduction band.", "These numbers aren't settled, and are only for information. With the Fermi level at the valence-band top, the formation energy came out at 1.58 eV or less at a charge of 0. A bound isn't a run's energy, but that of the next charge with a weakly bound carrier added.", "At a charge of +2, where it isn't stable, the last carriers may be the band's own, which only so small a cell holds near the defect.", "The remaining notes are on the crystal's structure and ground state.", "In r²SCAN, a gap as narrow as this crystal's is often half the real one, or less."]}, "run_times": {"this_property": ["Our DFT code, r²SCAN single point (8 atoms, 64 k-points): 8 s on 4 vCPUs (Intel Xeon).", "Our DFT code, HSE06 single point (8 atoms, 147 k-points): 2.0 min on 16 vCPUs (Intel Xeon).", "Our DFT code, HSE06 single point with band energies, 5 runs (8 atoms, 147 k-points): from 2.5 min (bands at 5 k-points) to 4.9 min (bands at 9 k-points) on 16 vCPUs (Intel Xeon), summing to 19 min.", "Our DFT code, r²SCAN single point with band energies (8 atoms, 147 k-points, bands at 4 k-points): 11 s on 4 vCPUs (Intel Xeon).", "Our DFT code, r²SCAN DFPT permittivity and Born charges with their ground state (8 atoms, 75 k-points): 5.6 min on 4 vCPUs (Intel Xeon).", "Our DFT code, r²SCAN DFPT Γ-point phonons with their ground state (8 atoms, 75 k-points): 6.2 min on 16 vCPUs (Intel Xeon).", "pydefect, finite-size charge corrections, 5 runs: 3 s each on 4 vCPUs (AMD EPYC), summing to 15 s.", "Its runs, timed or not, include those on the perfect crystal, and any on an element, but not those behind its hull of competing phases."]}}